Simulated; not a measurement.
{"step": "NHNH* → 2 NH*", "face": "Mo(110)", "about": "Part of a network of reactions for the thermal atomic layer deposition of Mo on itself. The slab was cut from the crystal at rev-vdW-DF2's lattice (a = 3.149 Å), and is 6.7 Å thick, with its lowest 50% of atoms held. In rev-vdW-DF2's tests of this slab with Cl, CO and an adatom, a finer k-mesh than the energies' moved an energy of adsorption by up to 0.03 eV (1.5%), a wider cell (where the site was the same) by 0.02 eV (0.8%), and more held layers by 0.02 eV (0.9%), where the percentages are of those energies' mean size. ", "method": "Plane-wave PAW DFT in our DFT code. rev-vdW-DF2 made the structures and vibrations, from starts that learned potentials proposed, and r²SCAN+rVV10, optB88-vdW and RPBE are single points on those structures. optB88-vdW is close kin to rev-vdW-DF2, so their agreement shows little, and RPBE has no dispersion, so it binds large fragments too weakly. A star marks what is adsorbed. Each fragment is alone in its cell on a clean face, where a film that grows is crowded and rough. Energies are electronic, with no zero-point energy unless they say so. The slab is Mo64, with its lowest 32 atoms held, in a cell of 1.12 nm² by 22.5 Å, with a dipole correction. Its k-mesh is 2×2 shifted for structures and 3×3 for energies, which are extrapolated from a Gaussian smearing of 0.2 eV. Each energy had a search for lower electronic states. rev-vdW-DF2's also tested for a magnet, and the other methods have spin only where it found one. Wavenumbers are with the slab held still, so by the reduced mass the stretch of a bond to one of its atoms is too low, by up to about half where that atom is much the lighter. Reactants and products are each at their lowest found, and apart, from runs that aren't among those timed here. Free molecules and solids were relaxed in rev-vdW-DF2 too, in cells and meshes of their own, and each method has one cutoff for them and the slab. Atoms count as bonded within 1.22 times the sum of their covalent radii plus 0.1 Å, and hollows of different stacking aren't told apart.", "search": "The learned potential PET-MAD began 18 scans and 40 guesses with the bonds half made, and refined the lowest, which it also tried at 24 other places. Another learned potential climbed from 32 copies of the lowest tops. DFT tried 3 of the lowest paths, and a lower one may exist. Moves between sites and conformers are taken to be faster than the step. One calculator jumped between all these structures, which is the likely cause of any warning on its trajectory's energy.", "known_errors": ["Against 15 barriers of small molecules on Ru, Rh, Ir and NiAl, derived from measurements (three are those of functionals that match molecular beams, one of them RPBE), the mean absolute error was 0.41 eV (46% of the mean size) in rev-vdW-DF2, 0.50 (55%) in r²SCAN+rVV10, 0.35 (39%) in optB88-vdW and 0.16 (18%) in RPBE. On average rev-vdW-DF2 put the 7 from the gas 0.56 eV (77%) too low, the 5 splittings on the surface 0.29 eV (31%) too low and the 3 recombinations 0.28 eV (22%) too high. In rev-vdW-DF2, 29 differences between them of over 0.2 eV (0.87 on average) were 58% off, and 86% had the right sign. So rev-vdW-DF2 missed our pass mark (0.2 eV and 25%, with differences under 50% off and 85% right in sign). RPBE met it. Trends between faces are barely tested. No measured case had a halogen, a precursor or a large ligand, or was on Mo or a silicide.", "A random 162 steps were searched again on PET-MAD alone, about three times as hard and from another seed. In rev-vdW-DF2 its top was over 0.1 eV lower (about 14% of a typical barrier) in 24, and that much higher in 11. Only 10 of the lower ones were converged saddles that lead to the products, and those were at most 0.5 eV lower.", "As a test of the program alone, VASP made r²SCAN+rVV10 single points on the same structures for 1099 steps of smaller fragments without spin. Its barriers differed from our DFT code's by a mean 0.004 eV (0.6% of their mean size), and by at most 0.03."], "outcome": "The top is a saddle that was converged on DFT's forces, with a negative curvature along its mode. DFT relaxations from its two sides gave the structures before and after it. Those could stop at 0.05 eV/Å, so either may be a shelf and no true minimum.", "top_above_the_reactants_eV": {"rev-vdW-DF2": 0.22, "r²SCAN+rVV10": 0.25, "optB88-vdW": 0.2, "RPBE": 0.23, "range": "0.05 eV, 22% of their mean size (0.05 eV without RPBE)"}, "top_above_the_free_molecule_eV": {"rev-vdW-DF2": -3.49, "r²SCAN+rVV10": -3.75, "optB88-vdW": -3.47, "RPBE": -2.53, "range": "1.22 eV, 37% of their mean size (0.28 eV without RPBE)", "signs": "agree"}, "reaction_energy_eV": {"rev-vdW-DF2": -2.44, "r²SCAN+rVV10": -2.61, "optB88-vdW": -2.48, "RPBE": -2.42, "range": "0.19 eV, 8% of their mean size (0.17 eV without RPBE)", "signs": "agree"}, "rates": {"about": "By transition-state theory, at kT/h over the highest in free energy of the top and the two sides, with no tunnelling, diffusion or count of equivalent paths. Where two fragments meet, a constant is per site, and is to be multiplied by both coverages. The adsorbate's atoms vibrate harmonically on a rigid slab, with imaginary modes and those under 50 cm⁻¹ raised to that, which understates the entropy of what is loosely bound.", "°C": [200, 300, 400], "forward": {"rev-vdW-DF2_zero_point_change_to_the_top_eV": -0.08, "rev-vdW-DF2_prefactor_over_the_top_at_300_°C_per_s": "1.5e+13", "log10_rate_constant_per_s": {"rev-vdW-DF2": [11.5, 11.9, 12.1], "r²SCAN+rVV10": [11.3, 11.7, 12.0], "optB88-vdW": [11.8, 12.1, 12.3], "RPBE": [11.4, 11.8, 12.1], "range": [0.5, 0.4, 0.3], "range_without_RPBE": [0.5, 0.4, 0.3]}}, "backward": {"rev-vdW-DF2_zero_point_change_to_the_top_eV": -0.01, "rev-vdW-DF2_prefactor_over_the_top_at_300_°C_per_s": "1.2e+13", "log10_rate_constant_per_s": {"rev-vdW-DF2": [-15.3, -10.3, -6.8], "r²SCAN+rVV10": [-17.4, -12.0, -8.3], "optB88-vdW": [-15.4, -10.4, -6.9], "RPBE": [-15.2, -10.2, -6.7], "range": [2.2, 1.8, 1.6], "range_without_RPBE": [2.1, 1.7, 1.5]}}, "from_the_gas": {"about": "Of an ideal gas that is trapped at every collision, and then either leaves or takes this step, on 15 sites a nm².", "collisions_per_site_and_s_at_10_Pa": [15000.0, 13000.0, 12000.0], "log10_chance_per_collision": {"rev-vdW-DF2": [0.0, 0.0, 0.0], "r²SCAN+rVV10": [0.0, 0.0, 0.0], "optB88-vdW": [0.0, 0.0, 0.0], "RPBE": [0.0, 0.0, 0.0], "range": [0.0, 0.0, 0.0], "range_without_RPBE": [0.0, 0.0, 0.0]}}}, "in_rev-vdW-DF2": {"apart": {"NHNH*": "N to 2 Mo (×2)", "NH*": "N to 3 Mo"}, "along_the_path": {"before": {"eV_against_the_top_on_the_structures_mesh": -0.23, "parting_N1–N3_Å": 1.47, "bonded": "N to 2 Mo (×2)"}, "top": {"eV_against_the_top_on_the_structures_mesh": 0.0, "parting_N1–N3_Å": 1.8, "bonded": "N to 2 Mo (×2)"}, "after": {"eV_against_the_top_on_the_structures_mesh": -2.76, "parting_N1–N3_Å": 4.52, "bonded": "N to 3 Mo (×2)"}}, "at_the_top": {"bonds_to_the_slab_Å": {"N1–Mo(s)": [2.06, 2.12], "N3–Mo(s)": [2.07, 2.12]}, "own_bonds_Å": {"N1–H2": 1.03, "N1–N3": 1.8, "N3–H4": 1.03}, "bader_charge_e": -1.19, "bader_charges_e": {"N1": -0.98, "H2": 0.38, "N3": -0.98, "H4": 0.38}, "work_function_eV": {"clean": 4.84, "with_it": 4.32}, "d_band_centre_of_the_bonded_atoms_when_clean_eV": -0.21, "largest_move_of_a_slab_atom_Å": 0.13, "wavenumbers_cm-1": "545i 103 356 360 502 515 580 650 910 944 3359 3363", "structure_Å": "N1 0.00 0.00 1.53; H2 -0.21 -0.01 2.53; N3 1.80 -0.08 1.53; H4 2.01 -0.08 2.53; Mo(s) -0.02 -1.44 0.05; Mo(s) -0.89 1.26 0.08; Mo(s) 2.71 -1.34 0.08; Mo(s) 1.85 1.36 0.05"}}, "notes": ["No barrier was sought between the gas and its adsorbed state."], "run_times": ["a search for a fragment's poses with the learned potential PET-MAD (68 atoms): 111 s on 16 vCPUs (AMD EPYC).", "a search for a step's saddles with the learned potential PET-MAD (68 atoms): 636 s on 16 vCPUs (AMD EPYC).", "rev-vdW-DF2 search for a saddle and its ends in our DFT code, with the learned potential PET-MAD choosing the steps, 2 runs (68 atoms): 479 to 812 s each on 16 vCPUs (AMD EPYC).", "rev-vdW-DF2 relaxation of a slab in our DFT code (64 atoms): 29 s on 16 vCPUs (AMD EPYC).", "rev-vdW-DF2 single point on a slab in our DFT code, with a search for lower electronic states, 3 runs (64 to 68 atoms): 19 to 329 s each on 16 vCPUs (AMD EPYC).", "r²SCAN+rVV10 single point on a slab in our DFT code, with a search for lower electronic states, 2 runs (64 to 68 atoms): 123 to 162 s each on 16 vCPUs (AMD EPYC).", "optB88-vdW single point on a slab in our DFT code, with a search for lower electronic states, 2 runs (64 to 68 atoms): 37 to 61 s each on 16 vCPUs (AMD EPYC).", "RPBE single point on a slab in our DFT code, with a search for lower electronic states, 2 runs (64 to 68 atoms): 32 to 59 s each on 16 vCPUs (AMD EPYC).", "searches for saddles and their ends with a learned potential, and not DFT (68 atoms): 15 s on one shared H100.", "rev-vdW-DF2 force constants of an adsorbate by finite differences in our DFT code (68 atoms): 350 s on 16 vCPUs (AMD EPYC)."]}